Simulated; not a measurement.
{"property": "capture of carriers at a defect's level", "host": "bixbyite In₂O₃", "formula": "In2O3", "space_group": "Ia-3", "defect": "Na on a site of In", "symbol": "Na_In", "level": "(-1/-2)", "lies_on": "site 1 of In's 2 kinds (6 O at a mean 2.18 Å in the crystal)", "series": ["Capture at the levels of Na_In in bixbyite In₂O₃", "Capture at the (-1/-2) level of Na_In in bixbyite In₂O₃, alone and with a neighbouring defect", "Capture at the (-1/-2) level of defects on a site of In in bixbyite In₂O₃", "Capture at the (-1/-2) level of Na on a cation's site, in several hosts"], "method": "Every value is calculated by DFT, and not measured, in our plane-wave PAW DFT code. Each is under its method's name: the screened hybrid HSE06; DD-r²SCAN, which is r²SCAN with a share of 1/ε∞ = 0.232 of unscreened exact exchange; the middle-range hybrid HISS; or plain r²SCAN, whose gap is too narrow. The cell has 160 sites, on r²SCAN's lattice, with one mean-value k-point and smooth cutoffs centred on 510 eV (HSE06 and HISS) and 540 eV (DD-r²SCAN and r²SCAN). Each charge's start came from a search of many sites, shapes and spins in r²SCAN and HSE06. HSE06 relaxed those starts. To find two states that a downhill path joins, one charge's structure is then given the other charge and relaxed. Each method relaxed both states at those spins, and followed each along the line through the minima, with closed shells kept unpolarised. Lower electronic states were searched for at both minima's structures, and not at the other points. The points take a looser SCF tolerance than the default, which moved a test's energy by under 0.2 meV. Where the carrier leaves its orbital on the defect, the difference of the two curves is extended as a straight line. Levels have Kumagai and Oba's correction (Phys. Rev. B 89, 195205), and count from that method's own band edges. The ions beyond the cell are added, as a second vibration that a point charge displaces, to the relaxation energies, Huang–Rhys factors, light, barriers and cross-sections. Cross-sections follow Alkauskas, Yan and Van de Walle (Phys. Rev. B 90, 075202), on each method's anharmonic curves. All take HSE06's electron–phonon coupling with the bands within 26 meV of the edge, uncorrected for the cell's charge, and a point charge's Sommerfeld factor at HSE06's harmonic mean mass. That analysis is by our own code. There is no spin–orbit coupling, dispersion term, vibrational entropy or narrowing of the gap by vibrations.", "lab_check": {"result": "This kind missed most of the marks that were set before it was compared with measurements. Only its levels passed. The figures are HSE06's, mostly for Si, Ge and GaN, and no gate oxide or silicon nitride was checked.", "levels": "Passed in HSE06 and DD-r²SCAN, and missed in the other two. 55 of 57 were found, and missed by 0.13 eV on average (10% of the gap), and by up to 0.67. DD-r²SCAN's missed by 0.13, HISS's by 0.18 and r²SCAN's by 0.28. Differences within a host missed by 0.14 eV, which is 90% of their mean size, though those over 0.2 eV had the right sign in 93% of pairs. The only three in oxides (Ga₂O₃ and ZnO) were all about 0.4 eV too shallow (34 to 71% of their depth). HSE06's gaps of GaN and AlN are 8% too narrow, and the other hybrids' 5 to 16% too wide. Oxides' gaps may be further off.", "relaxation_energies": "Missed. 20 were too large by 0.17 eV on average (53% of the measured mean), as an offset and not a factor, and the other hybrids' were larger still. In GaN about 0.07 eV of that comes from how the measured ones are defined. Changes within a host were good to 28%, and those over 0.1 eV had the right sign in 96% of pairs. Ten phonon energies were 37% too low, largely as they leave out the ions beyond the cell.", "light": "Missed. All 16 energies were too low, by 0.45 eV on average (17%; DD-r²SCAN's missed by 12% and HISS's by 11%) and by up to 1.3 in ZnO, though changes over 0.2 eV within a host all had the right sign. Ten widths in GaN were within 11% on average, but their order was unreliable.", "cross_sections": "Missed badly. 30 of 44 got a value. The 16 that release under three times their relaxation energy were off by a median factor of 10, and by up to 10⁵. The other 14 were off by a median factor of about 6,000, and by up to 10¹⁰ or more, nearly all too low, as were all 7 at attractive centres.", "barriers": "Missed. The cross-sections' own had a value for only 11, which missed by 0.02 eV on average, or as much as their size. Of the 16 classical barriers on the curves, 8 were under 0.1 eV, and the rest were 0.12 to 2.3 eV. So a high barrier or a small cross-section here doesn't show that the real capture is slow."}, "known_error": "A random sample, of 69 levels of 25 defects, was repeated in HSE06 in a cell about twice as large, at one k-point. In gaps over 2 eV the levels moved by 0.3% of the gap on average, the relaxation energies by 1.5% of their mean and the barriers by 5% of theirs. In narrower gaps those were 1.3%, 7% and 27%, the last mostly in a few cases. Cross-sections typically moved under twofold, but at worst by over 10⁵ (in Ge). By the later, fuller set of those repeats, about one in nine distances between the minima, and one in seven Huang–Rhys factors, moved by 10% or more. Searching 26 crossings in all coordinates changed their barriers by about 20% of their mean, and lowered 5 by over 0.1 eV. In a small cell, VASP's HSE06 repeated 172 sums of the two relaxation energies to 0.3% of their mean in the wider gaps, and to 0.5% in the narrower. In one more it ended in another electronic state, and was 55% higher. A barrier that rests on an extended curve is rough. Searching 47 defects again, with three times the random moves, found a state that was over 0.1 eV lower at 5 of their 154 stable charges (3%), all in oxides.", "definitions": "Q is the mass-weighted distance along the straight line from the higher charge's minimum (x = 0) to the lower's (x = 1). A charge's relaxation energy is its energy at the other's structure above its own minimum. Its phonon energy is from the cell's curvature along Q about that minimum, and its Huang–Rhys factor counts the phonons in its relaxation. A barrier on the curves is the least classical energy at which the two states meet, with the carrier at its band's edge. Tunnelling or a crossing off the line can make a real activation energy far lower, and a repulsive centre's field adds to it. Marcus's is (released − λ)²/4λ, for the mean relaxation energy λ, where the two are within twofold. A capture is inverted if it releases more than the final charge's relaxation energy. Light's energies are vertical ones, between the level and that band's edge. They're given where they lie in the gap and both charges keep the carrier on the defect, and don't show that it glows. A width is at half height, for a Gaussian. It takes one vibration along the line for all those in the cell, and so is narrower than they would give wherever soft and stiff ones both take part. A cross-section is for direct capture by many phonons alone, into one final structure, and is the coefficient over √(3kT/m), with the density-of-states mass. It leaves out capture through excited or hydrogen-like states, other vibrations, Auger capture and light, so a real one can be far larger. The carrier is taken to be in its band, though many oxides trap holes by themselves. A host's atom between the sites, with an empty site beside it, has sometimes just swung aside by about 1 Å, with its bonds whole. A small v is a vacancy.", "notes_with_values_in_HSE06_unless_they_name_another_method": ["In this host HSE06 traps a hole with no defect, about 0.12 eV from its band's edge. So a defect binds one only by as much as its level is deeper than that.", "Some of these results are doubtful; see the notes after them."], "band_gap_eV": {"HSE06": 2.6, "DD-r²SCAN": 3.52, "HISS": 3.55, "r²SCAN": 1.67}, "level_above_valence_band_eV": {"HSE06": 1.15, "DD-r²SCAN": 1.71, "HISS": 1.66, "r²SCAN": 0.57}, "distance_between_the_minima_u½Å": {"HSE06": 3.03, "DD-r²SCAN": 3.2, "HISS": 3.36, "r²SCAN": 0.96}, "longest_move_of_an_atom_Å": {"HSE06": 0.17, "DD-r²SCAN": 0.17, "HISS": 0.19, "r²SCAN": 0.04}, "part_of_each_relaxation_energy_from_ions_beyond_the_cell_eV": 0.22, "states": [{"charge": -1, "net_spin_μB": 1, "structure_in_HSE06": "One Na lies on a 6-fold site of In, with 6 O at 2.29 to 2.47 Å.", "relaxation_is_a_rough_one_from_an_extended_curve_in": "HSE06 and r²SCAN", "relaxation_energy_eV": {"HSE06": 0.84, "DD-r²SCAN": 1.0, "HISS": 1.18, "r²SCAN": 0.29}, "phonon_energy_meV": {"HSE06": 25, "DD-r²SCAN": 26, "HISS": 27, "r²SCAN": 24}, "Huang_Rhys_factor": {"HSE06": 28.0, "DD-r²SCAN": 33.0, "HISS": 39.0, "r²SCAN": 6.0}}, {"charge": -2, "net_spin_μB": 0, "structure_in_HSE06": "One Na lies on a 6-fold site of In, with 6 O at 2.36 Å.", "relaxation_energy_eV": {"HSE06": 1.17, "DD-r²SCAN": 1.29, "HISS": 1.41, "r²SCAN": 0.33}, "phonon_energy_meV": {"HSE06": 31, "DD-r²SCAN": 32, "HISS": 32, "r²SCAN": 31}, "Huang_Rhys_factor": {"HSE06": 33.0, "DD-r²SCAN": 37.0, "HISS": 40.0, "r²SCAN": 6.6}}], "electron_capture": {"reaction": "Na_In(-1) + e⁻ → Na_In(-2)", "centre": "repulsive", "energy_released_eV": {"HSE06": 1.45, "DD-r²SCAN": 1.81, "HISS": 1.88, "r²SCAN": 1.1}, "barrier_on_the_curves_eV": {"HSE06": 0.01, "DD-r²SCAN": 0.05, "HISS": 0.04}, "Marcus's_barrier_eV": {"HSE06": 0.05, "DD-r²SCAN": 0.1, "HISS": 0.07, "r²SCAN": 0.51}, "emitted_light_eV": {"HSE06": 0.28, "DD-r²SCAN": 0.52, "HISS": 0.47, "r²SCAN": 0.77}, "its_width_at_0_K_eV": {"r²SCAN": 0.33}, "absorbed_light_that_frees_the_carrier_eV": {"DD-r²SCAN": 2.81, "HISS": 3.07}, "no_cross_section": "No usable electron–phonon coupling was obtained."}, "hole_capture": {"reaction": "Na_In(-2) + h⁺ → Na_In(-1)", "centre": "attractive", "energy_released_eV": {"HSE06": 1.15, "DD-r²SCAN": 1.71, "HISS": 1.66, "r²SCAN": 0.57}, "barrier_rests_on_an_extended_curve_in": "HSE06, DD-r²SCAN, HISS and r²SCAN", "barrier_on_the_curves_eV": {"HSE06": 0.04, "DD-r²SCAN": "0.1 to 0.3, by where the extension begins", "HISS": 0.08, "r²SCAN": 0.07}, "Marcus's_barrier_eV": {"HSE06": 0.01, "DD-r²SCAN": 0.07, "HISS": 0.03, "r²SCAN": 0.05}, "emitted_light_eV": {"DD-r²SCAN": 0.71, "HISS": 0.48}, "absorbed_light_that_frees_the_carrier_eV": {"HSE06": 2.32, "DD-r²SCAN": 3.0, "HISS": 3.07, "r²SCAN": 0.9}, "doubts_on_the_cross_section": "A value over 8.5e-15 cm² passes what s-wave scattering allows at 300 K, so it only shows that the capture is very fast.", "direct_multiphonon_cross_section_at_300_K_cm²": {"HSE06": 3.4e-13, "HISS": 1.3e-13, "r²SCAN": 3.6e-14}, "its_range_among_the_hybrids_in_decades": 0.4, "in_HSE06": {"coupling_eV_per_u½Å": 0.014, "coupling_taken_at": "Na_In(-1)", "Sommerfeld_factor_at_300_K": 65.0, "coefficient_at_300_K_cm³_per_s": 1.8e-06, "cross_section_cm²": {"150 K": 5.4e-13, "450 K": 2.7e-13}, "its_activation_energy_near_300_K_eV": -0.02}}, "agreement_between_methods": {"the_level_lies": {"in the gap's lower half": "HSE06, DD-r²SCAN, HISS and r²SCAN"}, "the_lower_barrier_on_the_curves_is": {"neither, within 0.05 eV or both too high": "HSE06 and HISS", "the hole's": "r²SCAN"}, "the_electron's_capture_is": {"inverted": "HSE06, DD-r²SCAN, HISS and r²SCAN"}, "the_hole's_capture_is": {"inverted": "HSE06, DD-r²SCAN, HISS and r²SCAN"}, "range_of_λ_among_the_hybrids_as_percent_of_its_mean": 25}, "atoms_in_HSE06": {"orbital_that_takes_the_carrier": "By Löwdin's projections at x = 0.5 and one k-point, which can make like atoms differ, it has 64% on O6 (mostly p), 8% on O7 (mostly p) and 7% on O8 (mostly p), and 4% on the half of the atoms that is furthest from the defect.", "bonds_and_near_distances_that_change_most_Å_from_-1_to_-2": ["O6–In1 2.407 → 2.154", "O6–Na1 2.474 → 2.362", "O6–In2 2.219 → 2.120", "O6–In3 2.161 → 2.067", "In2–O9 2.173 → 2.255", "In4–O8 2.237 → 2.156"], "columns": "atom | place at x = 0, in Å from the defect's middle | move to x = 1, in Å | moments at x = 0 and 1, in μB | Bader charges likewise", "nearest_atoms": ["Na1 | 0.00 0.00 0.00 | 0.06 0.01 0.07 | 0.01 0.00 | 0.87 0.87", "O1 | -1.37 1.12 -1.46 | 0.00 -0.01 0.01 | 0.00 0.00 | -1.32 -1.32", "O2 | 1.16 -1.51 -1.34 | 0.00 -0.01 -0.02 | 0.00 0.00 | -1.31 -1.32", "O3 | -1.44 -1.43 1.18 | -0.03 0.02 -0.01 | 0.01 0.00 | -1.31 -1.32", "O4 | -1.02 1.51 1.49 | -0.02 0.03 0.01 | 0.01 0.00 | -1.32 -1.32", "O5 | 1.59 1.42 -1.01 | 0.00 0.02 -0.01 | 0.00 0.00 | -1.32 -1.32", "O6 | 1.42 -1.07 1.72 | 0.06 -0.02 -0.12 | 0.79 0.00 | -0.83 -1.32", "In1 | 2.60 -2.23 -0.03 | -0.04 0.06 0.11 | 0.01 0.00 | 1.96 1.97", "In2 | -0.07 -2.60 2.32 | 0.11 0.10 -0.07 | 0.00 0.00 | 1.97 1.97", "In3 | 3.01 0.05 2.67 | -0.08 -0.06 -0.06 | 0.01 0.00 | 1.97 1.96", "O7 | 1.47 -3.67 1.06 | 0.01 -0.11 -0.03 | 0.07 0.00 | -1.29 -1.32", "O8 | 4.07 -1.43 1.41 | 0.15 0.03 0.01 | 0.06 0.00 | -1.29 -1.32", "O9 | -1.30 -4.19 1.48 | 0.01 0.03 0.01 | 0.00 0.00 | -1.31 -1.32", "In4 | 5.12 0.01 0.06 | 0.02 0.00 0.01 | 0.00 0.00 | 1.97 1.97"]}, "curves_in_HSE06": {"columns": "x | Q in u½Å | the cell's energy in eV above its own minimum, of Na_In(-1) | of Na_In(-2). Brackets mark a point that the curve leaves out, as one charge's electrons are changing their state there or before it, and a dash one that wasn't obtained.", "points": ["-1.95 | -5.90 | 2.591 | (6.204)", "-1.42 | -4.30 | 1.393 | 4.585", "-0.92 | -2.79 | 0.596 | 3.126", "-0.45 | -1.37 | 0.144 | 1.892", "0.00 | 0.00 | 0.000 | 0.951", "0.25 | 0.76 | 0.044 | 0.552", "0.50 | 1.52 | 0.169 | 0.254", "0.75 | 2.28 | 0.356 | 0.066", "1.00 | 3.03 | (0.522) | 0.000", "1.37 | 4.15 | (0.693) | 0.156", "1.72 | 5.20 | – | 0.622", "2.05 | 6.22 | – | 1.425", "2.38 | 7.23 | – | 2.632"]}, "host_crystal": {"primitive_cell_Å": ["5.0785 5.0785 5.0785", "5.0785 -5.0785 -5.0785", "-5.0785 5.0785 -5.0785"], "supercell_matrix": [[-1, 1, 0], [-1, -1, -2], [-1, -2, -1]], "nearest_image_Å": 14.4, "means_over_directions_in_r²SCAN": {"optical_permittivity": 4.31, "static_permittivity": 10.5, "mean_longitudinal_optical_phonon_meV": 70}, "masses_of_one_band_and_valley_in_HSE06": {"electron": {"density_of_states": 0.22, "harmonic_mean": 0.22}, "hole": {"density_of_states": 5.0, "harmonic_mean": 4.4}}}, "notes_on_the_results": {"notes_with_values_in_HSE06_unless_they_name_another_method": ["Na_In(-1) is never the lowest charge (a negative U), by at least 0.37 eV: 0 and -2 are equal at 1.52 eV from the valence band's edge, though their lowest states and its own aren't all on one kind of site.", "In DD-r²SCAN the range of the hole's barrier includes an extension from a point at which two orbitals seem to mix, which tends to be too high.", "In DD-r²SCAN the carrier changes its orbital on the defect between the minima. The curves keep to one orbital, so barriers beyond that change are less sure."]}, "run_times": ["HSE06 relaxation and search for lower electronic states in our DFT code, 3 runs (160 atoms): 22 to 38 s each on one H100.", "HSE06 in our DFT code: both charges' relaxations, the points of both curves, and the searches for lower electronic states (160 atoms): 241 s on one H100.", "HSE06 relaxation of the perfect supercell, and band edges in the primitive cell, in our DFT code (160 atoms): 18 s on one H200.", "HSE06 electron–phonon couplings with the band edges in our DFT code (160 atoms): 267 s on one H100.", "DD-r²SCAN in our DFT code: both charges' relaxations, the points of both curves, and the searches for lower electronic states (160 atoms): 363 s on one H100.", "DD-r²SCAN relaxation of the perfect supercell, and band edges in the primitive cell, in our DFT code (160 atoms): 17 s on one H100.", "HISS in our DFT code: both charges' relaxations, the points of both curves, and the searches for lower electronic states (160 atoms): 359 s on one H100.", "HISS relaxation of the perfect supercell, and band edges in the primitive cell, in our DFT code (160 atoms): 38 s on one H200.", "r²SCAN in our DFT code: both charges' relaxations, the points of both curves, and the searches for lower electronic states (160 atoms): 1,040 s on 32 vCPUs (AMD EPYC 9755).", "r²SCAN relaxation of the perfect supercell, and band edges in the primitive cell, in our DFT code (160 atoms): 28 s on 32 vCPUs (AMD EPYC)."]}